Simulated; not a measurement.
{"formula": "CaO3", "space_group": "Aea2", "property": "piezoelectric response", "method": {"name": "r²SCAN, from the Berry phases and stresses of strained cells, the Born charges and the vibrations at Γ, at 0 K", "program": "dft", "known_error": "In our tests of r²SCAN on three crystals like wurtzite, d₃₃ was 2 to 20% from the measured one, and a soft crystal's coefficients, or those whose electrons' and atoms' parts largely cancel, can be much further off."}, "notes": ["The coefficients are the independent ones of one domain, in Voigt's notation, with x along a and y in the plane of a and b. e is for a held strain, and d for a free crystal.", "The remaining notes are on the crystal's structure and ground state.", "The gap in r²SCAN is typically 20 to 30% too narrow, by our tests."], "values": {"largest_longitudinal_e_C_per_m2": 0.71, "largest_longitudinal_d_pC_per_N": 13.0, "largest_shear_d_pC_per_N": 19.1, "size_of_hydrostatic_d_pC_per_N": 0.6, "largest_longitudinal_g_mV_m_per_N": 176, "largest_thickness_coupling_k2_percent": 6.9, "largest_shear_thickness_coupling_k2_percent": 15.3, "largest_clamped_film_e31f_C_per_m2": 0.94, "largest_harvesting_figure_GPa": 14.1, "e_C_per_m2": {"e15": 0.26, "e24": 0.31, "e31": 0.37, "e32": 0.53, "e33": -0.71}, "d_pC_per_N": {"d15": 6.9, "d24": 11.9, "d31": 4.1, "d32": 8.3, "d33": -13.0}, "elastic_constants_GPa": {"C11": 97.2, "C12": 82.2, "C13": 54.8, "C22": 128, "C23": 67.5, "C33": 114, "C44": 26.4, "C55": 37.3, "C66": 46.8}}, "structure": {"cell": {"a": 5.656, "b": 6.08, "c": 5.607}, "sites": [["Ca", "4a", 0, 0, 0], ["O", "4a", 0, 0, 0.468], ["O", "8b", 0.1319, 0.1465, 0.6217]], "relaxed_in": "r²SCAN", "starting_structure": "a calculated one from the Open Quantum Materials Database"}, "ground_state": {"method": "r²SCAN", "program": "dft", "energy_above_hull_meV_per_atom": 89, "magnetic_order": "none"}, "notes_on_the_results": {"notes": ["The longitudinal e is largest in size along c, at −0.71 C/m². Of that, +0.13 comes from the electrons with the atoms held, and −0.84 from the atoms' shifts, to which the vibration at 256 cm⁻¹ (53% Ca and 47% O, by kinetic energy) gives −0.90.", "A plate's most nearly longitudinal thickness vibration has a coupling k² of up to 6.9%, with the plate's normal along c. Along it, the static permittivity with the cell held is 6.6, and the stiffness against stretching is 114 GPa. A shear thickness vibration's k² is up to 15.3%, with the normal along (x, y, z) = (0.00, 0.52, 0.85). Its motion is along (x, y, z) = (0.00, 0.84, −0.54), with an e of 0.54 C/m² in size and a stiffness at zero field of 26.7 GPa. The static permittivity along that normal is 6.9.", "In a film that its substrate holds in the plane, the transverse coefficient e₃₁,f, which is the charge on its faces for a stretch in the plane, is up to 0.94 C/m² in size, with the film's normal along c. With that normal, e₃₁,f is +0.94 C/m² for a stretch along (x, y, z) = (0.00, 1.00, 0.00), against +0.71 for one across that. Of the +0.94, −0.09 comes from the electrons with the atoms held, and +1.03 from the atoms' shifts, to which the vibration at 256 cm⁻¹ (53% Ca and 47% O, by kinetic energy) gives +1.23. The harvesting figure e₃₁,f²/ε is up to 14.1 GPa, with the normal along c, where the film's relative permittivity is 7.1.", "In size, the largest longitudinal d is 13.0 pC/N, along c. The largest voltage coefficient g of a plate with electrodes on its faces, which is d over the free crystal's permittivity, both along its normal, is 176 mV m/N, along c. The largest shear coefficient of any cut is 19.1 pC/N in size, with the field along (x, y, z) = (0.00, 0.52, 0.85), and the shear in a plane that contains the field. The hydrostatic coefficient, which is the polarisation that an equal pressure on all sides gives, is 0.6 pC/N in size. For a field along the polar axis, in whichever sense gives the larger result, the least of the three principal strain coefficients is −8.3 pC/N."]}, "run_times": {"this_property": ["r²SCAN DFPT Γ-point phonons, permittivity and Born charges with their ground state (8 atoms, 96 k-points, further k-points of its own for the field's response): 15 s on 16 vCPUs (AMD EPYC).", "r²SCAN single point with Berry-phase polarisation, 7 runs (8 atoms, 180 k-points): 7 to 14 s each on 4 vCPUs (AMD EPYC), summing to 79 s.", "Together these used 9.3 vCPU-minutes."]}}